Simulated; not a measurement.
{"formula": "Ca4Ta2O9", "space_group": "P-3c1", "property": "Seebeck coefficient against doping and temperature", "of": {"carriers": "holes"}, "method": {"name": "Boltzmann equation at a constant relaxation time, on HSE06's bands with spin–orbit coupling, as our own script fitted them to its levels and r²SCAN's", "program": "The DFT code and BoltzTraP2 26.3.1", "known_error": "In our only tests with gaps over 1 eV in r²SCAN, on three oxides and TiCoSb, whose gaps reach 2.2 eV, it fell short of all 14 measured coefficients, typically by a third. Our checks add no k-points between the lines that a note describes, so a value can occasionally be off by several times what they show, above all where many bands cross near an edge, as in a supercell."}, "notes": ["Each mass is that of one parabolic band with as many holes and the same conductivity or Seebeck coefficient.", "The values without an axis are for grains of all orientations side by side.", "While one sign of carrier conducts, the coefficient depends on how the relaxation time changes with energy, and not on its length. The second set of values has scattering in proportion to the density of states, which in doped crystals missed measurements by more, nearly always falling short, and sometimes had the wrong sign.", "Doping only moves the Fermi level in the static crystal's bands, which is crude at 10²¹ per cm³. Phonon drag and polarons are left out, and whether the crystal can be so doped or so heated isn't calculated.", "The remaining notes are on the crystal's structure and ground state.", "In a wide-gap oxide of Ti, V, Nb, Ta, Mo or W, the gap in r²SCAN is typically 0 to 15% below the measured edge of absorption, by our tests."], "caution": "Some of these results are doubtful; see the notes after them.", "structure": {"cell": {"a": 5.624, "c": 14.736}, "sites": [["Ca", "4d", "1/3", "2/3", 0.0245], ["Ca", "4d", "1/3", "2/3", 0.3051], ["Ta", "4c", 0, 0, 0.1464], ["O", "6f", 0.2617, 0, 0.25], ["O", "12g", 0.0403, 0.3233, 0.911]], "relaxed_in": "r²SCAN", "starting_structure": "a calculated one from the Materials Project"}, "values": {"net_doping_per_cm3": [1e+18, 1e+19, 1e+20, 1e+21], "seebeck_coefficient_microvolt_per_K": {"300 K": [817, 618, 420, 218], "600 K": [850, 652, 453, 253], "900 K": [880, 681, 483, 284]}, "seebeck_coefficient_with_scattering_by_density_of_states_microvolt_per_K": {"300 K": [804, 605, 408, 219], "600 K": [852, 653, 455, 255], "900 K": [879, 680, 482, 283]}, "seebeck_coefficient_by_axis_microvolt_per_K": {"a": {"300 K": [822, 624, 425, 222], "600 K": [840, 642, 443, 241], "900 K": [861, 663, 464, 264]}, "c": {"300 K": [781, 582, 384, 188], "600 K": [912, 713, 515, 324], "900 K": [955, 756, 558, 361]}}, "conductivity_over_relaxation_time_1e18_per_ohm_m_s": {"300 K": [0.0013, 0.013, 0.13, 1.2], "600 K": [0.00084, 0.0084, 0.083, 0.8], "900 K": [0.00064, 0.0064, 0.063, 0.61]}, "conductivity_over_relaxation_time_by_axis_1e18_per_ohm_m_s": {"a": {"300 K": [0.0017, 0.017, 0.17, 1.6], "600 K": [0.0011, 0.011, 0.11, 1.0], "900 K": [0.00077, 0.0077, 0.076, 0.73]}, "c": {"300 K": [0.00049, 0.0049, 0.048, 0.41], "600 K": [0.00035, 0.0035, 0.035, 0.34], "900 K": [0.00037, 0.0037, 0.037, 0.38]}}, "fermi_level_below_the_valence_band_top_eV": {"300 K": [-0.2, -0.14, -0.08, -0.01], "600 K": [-0.44, -0.32, -0.2, -0.08], "900 K": [-0.69, -0.51, -0.33, -0.15]}, "conductivity_mass_in_electron_masses": {"300 K": [22, 22, 22, 23], "600 K": [34, 34, 34, 35], "900 K": [44, 44, 44, 46]}, "seebeck_mass_in_electron_masses": {"300 K": [12, 12, 12, 11], "600 K": [7.9, 7.9, 7.9, 7.5], "900 K": [6.6, 6.6, 6.6, 6.4]}, "highest_power_factor_over_relaxation_time_1e10_W_per_m_K2_s": {"300 K": 5.8, "600 K": 5.1, "900 K": 4.9}, "doping_at_that_power_factor_per_cm3": {"300 K": 1e+21, "600 K": 1e+21, "900 K": 1e+21}, "seebeck_coefficient_at_that_power_factor_microvolt_per_K": {"300 K": 218, "600 K": 253, "900 K": 284}, "gap_of_these_bands_eV": 6.24}, "ground_state": {"method": "r²SCAN", "program": "dft", "energy_above_hull_meV_per_atom": 16, "magnetic_order": "none"}, "notes_on_the_results": {"notes": ["The holes are so heavy that they may hop rather than move in bands, which the calculation assumes.", "The bands are r²SCAN's, corrected by a fit to HSE06's own levels at 28 k-points. Near the edges the fit misses a point that is left out of it by about 3 meV, on average.", "The bands have a gap of 6.24 eV, against a gap of 5.03 eV in r²SCAN with spin–orbit coupling.", "The sums count the calculated bands' states within 1.2 eV of the band edges, with BoltzTraP2's limit on the Fermi function's argument (fd._FD_XMAX) set to 60. For the second set, our script finds the mean squared velocity at each energy in bins of 0.005 meV, on up to eight randomly shifted k-meshes.", "BoltzTraP2 interpolated the bands from 280 k-points that symmetry leaves distinct, and misses further points near the edges by about 1 meV. The crystal's lattice planes lie up to 14.7 Å apart, so each k-point near a band edge was put on a line of 16 across the zone, at right angles to those planes. As a check, the sums were repeated with lines of half as many, and with a Fourier series that is smoother from one line to the next, each time with other random shifts. That changes the given tables of Seebeck coefficients and conductivities by 5% or less, with a coefficient's size taken as at least 86 μV/K and at most 500.", "The highest power factor is sought among the dopings of 10¹⁷ to 10²¹ per cm³ that give the coefficient the carriers' own sign, and leave the Fermi level within 0.5 eV of the gap. At 300, 600 and 900 K it is still rising at one of those limits.", "The remaining notes are on the crystal's structure and ground state.", "The crystal lies 16 meV per atom above another structure of this formula, one from the Materials Project in space group P2_1/c."]}, "run_times": {"this_property": ["r²SCAN+SOC single point with band energies, 4 runs (30 atoms, 36 k-points): from 10 s (bands at 3 k-points) to 48 s (bands at 41 k-points) on 16 vCPUs (AMD EPYC), summing to 1.7 min.", "Gaussian-process model of a hybrid's correction to the bands, 3 runs: 1 to 2 s each on 4 vCPUs (AMD EPYC), summing to 5 s.", "HSE06+SOC single point with band energies, 3 runs (30 atoms, 9 k-points, light settings): from 2.3 min to 2.7 min (both of those: bands at 9 k-points) on 32 vCPUs, summing to 7.3 min.", "r²SCAN+SOC single point with band energies, 5 runs (30 atoms, 36 k-points): from 2.1 min to 3.5 min (both of those: bands at 53 k-points) on 16 vCPUs (Intel Xeon), summing to 14 min.", "BoltzTraP2, band interpolation and Boltzmann transport, 3 runs (30 atoms, 33 bands): from 35 s (144 irreducible k-points) to 57 s (280 irreducible k-points) on 4 vCPUs (AMD EPYC), summing to 2.2 min.", "Together these used 8.4 vCPU-hours."]}}